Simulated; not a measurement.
{"formula": "Bi2O3", "space_group": "P-42_1c", "property": "lattice thermal conductivity", "of": {"temperature_K": 300}, "method": {"name": "the phonons' Boltzmann equation with three-phonon, four-phonon and isotope scattering, and wave-like tunnelling between branches, on forces from r²SCAN", "program": "The DFT code, phono3py 4.13 and FourPhonon 1.3, with our own scripts for the force constants", "known_error": "In our test of r²SCAN near 300 K on 7 crystals with such strongly damped phonons, it was typically a factor of 1.4 from the measured value, and mostly too low."}, "notes": ["The conductivity is a mean over directions, for the perfect lattice as it is at 0 K, whether or not that survives to this temperature.", "The force constants were fitted to the forces in 70 randomly displaced supercells, with Born charges found by perturbation theory with r²SCAN.", "The strongest bonds set the cubic forces' share, which says little of a loosely held atom.", "The carriers' medians are weighted by the heat that each mode carries, and that of the free path needn't be the product of the other two. These medians follow whichever modes still carry the heat, so more scattering can raise them.", "Branches are counted from the lowest at each wavevector.", "The phonons' mesh has 441 wavevectors, and a listed mode's share of the heat is that of all its equivalent wavevectors together. The modes nearest Γ also stand for the longer waves that the mesh misses, so their shares, and those of the lowest frequencies, depend on the mesh. The four-phonon rates are sampled at random, so the lifetime and share of a mode that is scattered mostly that way can be far off.", "Tunnelling between branches is in the conductivity, and is left out of the shares of the heat and of the medians. Tunnelling isn't calculated again for any figure in grains, with one isotope or without four-phonon scattering.", "The grains' walls are taken to scatter every phonon.", "Wavevectors q are in the reciprocal axes of the conventional cell.", "The vibrations are calculated without spin–orbit coupling, which can shift them with such heavy atoms.", "The remaining notes are on the crystal's structure and ground state.", "A real form can lie above another if it is made at high pressure or temperature. DFT can also misrank two forms, as r²SCAN puts rutile above anatase, and hcp Co above bcc.", "With spin–orbit coupling a gap in r²SCAN is usually too narrow, so it needn't be nearer the real one than the gap without."], "caution": "Some of these results are doubtful; see the notes after them.", "structure": {"cell": {"a": 7.851, "c": 5.637}, "sites": [["Bi", "8e", 0.0271, 0.2586, 0.243], ["O", "4d", 0, 0.5, 0.4018], ["O", "8e", 0.1794, 0.2111, 0.5467]], "relaxed_in": "r²SCAN", "starting_structure": "a measured one from the Crystallography Open Database"}, "values": {"conductivity_W_per_m_K": 1.2, "conductivity_by_axis_W_per_m_K": {"a": 1.2, "b": 1.2, "c": 1.3}, "isotopically_pure_conductivity_W_per_m_K": 1.2, "conductivity_in_100_nm_grains_W_per_m_K": 1.0, "lattice_thermal_diffusivity_mm2_per_s": 0.59, "isochoric_heat_capacity_MJ_per_m3_K": 2.04, "heat_carriers": {"median_free_path_nm": 9.1, "median_speed_km_per_s": 1.6, "median_lifetime_ps": 7.1, "percent_of_heat_capacity_that_carries_half_the_heat": 1.0}, "frequency_below_which_heat_is_carried_cm-1": {"50%": 30, "90%": 332}, "percent_of_heat_by_frequency_cm-1": {"0 to 50": 66, "50 to 100": 9, "100 to 150": 6, "150 to 200": 4, "200 to 250": 2, "250 to 300": 1, "300 to 350": 3, "350 to 400": 2, "400 to 450": 2, "over 450": 5}, "percent_of_heat_by_branch": {"1": 20, "2": 25, "3": 17, "4": 4, "5": 2, "6": 1, "7 to 60": 33}, "modes_that_carry_the_most_heat": [{"branch": 2, "at": "q = (1/7, 0, 0)", "equivalent_wavevectors": 4, "frequency_cm-1": 11, "speed_km_per_s": 1.8, "lifetime_ps": 83, "percent_of_heat": 5.9}, {"branch": 1, "at": "q = (1/7, 0, 0)", "equivalent_wavevectors": 4, "frequency_cm-1": 11, "speed_km_per_s": 1.7, "lifetime_ps": 60, "percent_of_heat": 4.1}, {"branch": 2, "at": "q = (1/7, 0, 1/9)", "equivalent_wavevectors": 8, "frequency_cm-1": 16, "speed_km_per_s": 1.7, "lifetime_ps": 28, "percent_of_heat": 3.5}, {"branch": 3, "at": "q = (1/7, 0, 1/9)", "equivalent_wavevectors": 8, "frequency_cm-1": 24, "speed_km_per_s": 2.3, "lifetime_ps": 14, "percent_of_heat": 3.2}, {"branch": 3, "at": "q = (0, 0, 1/9)", "equivalent_wavevectors": 2, "frequency_cm-1": 18, "speed_km_per_s": 2.6, "lifetime_ps": 32, "percent_of_heat": 2.8}, {"branch": 1, "at": "q = (1/7, 0, 1/9)", "equivalent_wavevectors": 8, "frequency_cm-1": 16, "speed_km_per_s": 1.7, "lifetime_ps": 22, "percent_of_heat": 2.6}, {"branch": 3, "at": "q = (1/7, 0, 0)", "equivalent_wavevectors": 4, "frequency_cm-1": 16, "speed_km_per_s": 2.3, "lifetime_ps": 18, "percent_of_heat": 2.1}, {"branch": 2, "at": "q = (1/7, 1/7, 1/9)", "equivalent_wavevectors": 8, "frequency_cm-1": 19, "speed_km_per_s": 1.6, "lifetime_ps": 22, "percent_of_heat": 2.1}], "heat_capacity_weighted_anharmonic_linewidth_percent_of_frequency": 5.6, "cubic_forces_at_classical_thermal_displacements_percent_of_harmonic": 16, "four_phonon_percent_of_heat_carrying_phonons_scattering": 16, "tunnelling_percent_of_conductivity": 31}, "ground_state": {"method": "r²SCAN", "program": "dft", "energy_above_hull_meV_per_atom": 8, "magnetic_order": "none"}, "notes_on_the_results": {"notes": ["The conductivity would be 14% higher without four-phonon scattering, and unchanged in the relaxation-time approximation.", "Our own correction for the longest sound waves, which phono3py's mesh samples poorly, gives 9% of the conductivity.", "At 300 K its phonons are strongly damped. Heat then also shifts their frequencies, which is left out, and can change the value by a third or more.", "A separate calculation of its harmonic spectrum, by frozen waves, found no imaginary mode at its own wavevectors.", "The remaining notes are on the crystal's structure and ground state.", "The crystal lies 8 meV per atom above another structure of this formula, a measured one (COD 1526458) in space group P2_1/c.", "Without spin–orbit coupling, a wide gap in r²SCAN of an oxide of Bi is typically within about 10% of the measured edge of absorption."]}, "run_times": {"this_property": ["Drawing of randomly displaced supercells: 2 s on 4 vCPUs (AMD EPYC).", "r²SCAN single point, 64 runs: from 8 s (100 atoms, 2 k-points) to 38 s (100 atoms, 2×2×2 k-mesh) on 16 vCPUs (AMD EPYC), summing to 16 min.", "r²SCAN single point, 10 runs: from 19 s to 27 s (both of those: 80 atoms, 2 k-points) on 4 vCPUs (AMD EPYC), summing to 3.7 min.", "r²SCAN DFPT permittivity and Born charges with their ground state (20 atoms, 48 k-points, further k-points of its own for the field's response): 30 s on 16 vCPUs (AMD EPYC).", "phono3py and FourPhonon, phonon Boltzmann transport with three-phonon scattering and randomly sampled four-phonon processes, after a fit of force constants to given forces (20 atoms, 441 three-phonon q-points): 4.8 min on 16 vCPUs (AMD EPYC).", "Together these used 6.0 vCPU-hours."]}}